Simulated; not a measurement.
{"formula": "SrCaGaGe", "space_group": "Amm2", "property": "electric field gradients and quadrupole couplings", "method": {"name": "r²SCAN", "program": "dft", "known_error": "In our tests on 74 crystals, 83 quadrupole couplings of various elements lay typically 10% from the measured ones, and within 25% four times in five, though small ones can be far off."}, "notes": ["The gradients are for atoms at rest. Vzz is the tensor's principal value of largest size. A coupling is the size of eQVzz/h, for the isotope's tabulated quadrupole moment Q (Stone, IAEA, INDC(NDS)-0833, 2021)."], "caution": "Some of these results are doubtful; see the notes after them.", "values": {"sites": {"Sr": {"Vzz_1e21_V_per_m2": 0.65, "asymmetry": 0.27, "isotope": "87Sr", "quadrupole_coupling_size_MHz": 4.79, "highest_NQR_line_MHz": 0.793}, "Ca": {"Vzz_1e21_V_per_m2": -1.22, "asymmetry": 0.14, "isotope": "43Ca", "quadrupole_coupling_size_MHz": 1.2, "highest_NQR_line_MHz": 0.257}, "Ga": {"Vzz_1e21_V_per_m2": -3.27, "asymmetry": 0.21, "Vzz_axis": "along c", "isotope": "69Ga", "quadrupole_coupling_size_MHz": 13.5, "highest_NQR_line_MHz": 6.8}, "Ge": {"Vzz_1e21_V_per_m2": -5.54, "asymmetry": 0.29, "isotope": "73Ge", "quadrupole_coupling_size_MHz": 26.3, "highest_NQR_line_MHz": 4.35}}}, "structure": {"cell": {"a": 4.21, "b": 4.576, "c": 11.51}, "sites": [["Sr", "2a", 0, 0, 0], ["Ca", "2b", 0.5, 0, 0.2769], ["Ga", "2a", 0, 0, 0.7118], ["Ge", "2b", 0.5, 0, 0.5778]], "relaxed_in": "r²SCAN", "starting_structure": "a calculated one from the Alexandria database"}, "ground_state": {"method": "r²SCAN", "program": "dft", "energy_above_hull_meV_per_atom": 32, "magnetic_order": "none"}, "notes_on_the_results": {"notes": ["By Löwdin's projections, Ga's p orbital along the axis of Vzz holds 0.88 electrons, and the two across it 0.78 each on average. These counts move charge from anions to cations, so they compare only between sites with like neighbours, and to about 0.03 electron. In our tests an imbalance of under 0.2 electron followed the gradient poorly.", "At Sr, Ca and Ge, a coarser mesh of k-points may change the gradient by up to a quarter, or by 0.04 × 10²¹ V/m² where it is small."]}, "run_times": {"this_property": ["r²SCAN single point with electric field gradients, 2 runs (4 atoms): 20 s (3,600 k-points) and 48 s (9,600 k-points) on 16 vCPUs (AMD EPYC).", "r²SCAN single point (4 atoms, 1,760 k-points): 51 s on 4 vCPUs (AMD EPYC).", "Together these used 22 vCPU-minutes."]}}